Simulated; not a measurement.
{"formula": "IrS2", "space_group": "Pnma", "property": "point defect", "of": {"defect": "As on S's site", "site": ["S", "4c", 0.2633, 0.25, 0.6792]}, "method": {"name": "r²SCAN supercell at one k-point, searched from several starting structures in PBEsol, corrected for its size, and set against HSE06's band edges", "program": "VASP 6.6.1, with our DFT code for the band edges and the permittivity, and pydefect 0.10.1 for the correction", "known_error": "Twenty-four acceptors' levels were 0.26 eV from measured ones on average, and mostly too deep; formation energies were 0.5 eV off for Schottky and Frenkel pairs, nearly all in halides, and a like calculation of neutral oxygen vacancies was 0.8 eV off."}, "notes": ["This method can miss carriers that trap themselves on low-spin Co in its oxides, so it may miss one on Ir here, and a shallow level may in truth be deep.", "Only the nearest neighbours are listed, so longer bonds may be left out."], "caution": "The crystal's structure or ground state is in some doubt; see the notes after the results.", "structure": {"cell": {"a": 19.949, "b": 3.58, "c": 5.655}, "sites": [["Ir", "4c", 0.0773, 0.25, 0.0733], ["Ir", "4c", 0.3038, 0.25, 0.0588], ["S", "4c", 0.1237, 0.25, 0.4531], ["S", "4c", 0.2633, 0.25, 0.6792], ["S", "4c", 0.3591, 0.25, 0.4366], ["S", "4c", 0.4914, 0.25, 0.723]], "relaxed_in": "r²SCAN", "starting_structure": "a measured one from the Crystallography Open Database"}, "values": {"host_band_gap_eV": 1.13, "stable_charges": [0, -1], "transition_levels": [{"charges": "0/-1", "above_valence_band_eV": 0.05, "below_conduction_band_eV": 1.08, "kind": "shallow acceptor"}], "formation_energy_with_fermi_level_at_valence_band_top_eV": {"0": 1.07, "-1": 1.13}, "formation_energy_with_fermi_level_in_mid_gap_eV": 0.56, "growth_for_these_energies": {"favours_the_defect": "most", "chemical_potentials_from_elements_at_0_K_eV": {"As": -0.62, "S": -0.07}, "in_equilibrium_with": ["solid IrAsS (structure by analogy)"]}}, "ground_state": {"method": "r²SCAN", "program": "our DFT code", "energy_above_hull_meV_per_atom": 0, "magnetic_order": "none"}, "notes_on_the_results": {"notes": ["Charges from +1 to −1 were calculated, in a supercell of 96 atoms whose images lie 9.1 Å apart. There, at one mean-value k-point, away from Γ, VASP relaxed ten defect structures with PBEsol, and then, with r²SCAN, the best at each charge that the defect held. A relaxation stops, often at its first step in the second functional, once it is predicted to gain under 4 meV more in the first or 8 meV in the second, and that gain is counted. One that runs out of steps may have up to 50 meV left. The size correction (after Kumagai and Oba) uses a static permittivity of 14.5 to 18.8 by axis. Of three sites it is on the one that is lowest at a charge of −1, by 0.00 and 0.93 eV in PBEsol. Its other charges were started only there, and on another site its levels may differ. Of the four sites that S has, only three were calculated.", "Aligned by the mean electrostatic potential, HSE06's valence-band top lies 0.39 eV below r²SCAN's, and its conduction-band bottom 0.10 eV above r²SCAN's, whose gap is 0.64 eV with the supercell's settings. These values leave out spin–orbit coupling, which hardly changes the ground state's gap. Unless it is said below, a deep level stays put while those edges move, so its depth changes by that edge's shift.", "The level (0/−1) is shallow: no deeper state of its hole was found by a search that began in PBEsol, and a hydrogen-like model with a calculated band mass of 1 free-electron masses binds it by roughly 0.053 eV.", "At a charge of −1, it has 1 S at 2.30 Å and 3 Ir at 2.36 to 2.39 Å, where S had 3 Ir at 2.29 to 2.34 Å and 1 S at 2.35 Å.", "With the Fermi level less than 0.01 eV below the conduction-band bottom its energy is below zero, so it would form until it had pushed the Fermi level back.", "The remaining notes are on the crystal's structure and ground state.", "Only estimates put some other structures of this formula higher, so one may still be lower. They rest partly on stored DFT results in our DFT code's r²SCAN, and partly on a structure that a learned potential relaxed, and DFT didn't.", "At its size, the gap in r²SCAN is typically 20 to 40% too narrow, by our tests, and can be under half the real one."]}, "run_times": {"this_property": ["Our DFT code, r²SCAN single point (24 atoms, 24 k-points): 14 s on 4 vCPUs (AMD EPYC).", "Our DFT code, HSE06 single point with band energies (24 atoms, 42 k-points, bands at 4 k-points): 3.2 min on 32 vCPUs (AMD EPYC).", "Our DFT code, r²SCAN single point with band energies (24 atoms, 80 k-points, bands at 4 k-points): 9 s on 16 vCPUs (AMD EPYC).", "Our DFT code, r²SCAN DFPT Γ-point phonons, permittivity and Born charges with their ground state (24 atoms, 96 k-points, further k-points of its own for the field's response): 4.4 min on 16 vCPUs (AMD EPYC).", "pydefect, finite-size charge corrections, 9 runs: 2 to 3 s each on 4 vCPUs, summing to 19 s.", "Its runs, timed or not, include those on the perfect crystal, and any on an element, but not those behind its hull of competing phases."]}}